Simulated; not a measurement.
{"formula": "C14H18O12S2Zn", "space_group": "P-1", "property": "Bader charges", "method": {"name": "r²SCAN+rVV10, with Bader's analysis of the density", "program": "our DFT code", "known_error": "In our tests on over 100 crystals, our DFT code's and VASP's mean charges of an element differed by 0.01 e in the median, and by about 0.3 e at most, in perchlorates, where our DFT code's match a calculation with all the electrons."}, "notes": ["Sites are numbered by element in the order of the structure's list, and are given only where an element's atoms differ by 0.05 e or more.", "A Bader charge is not an oxidation state: in a salt it's usually smaller, and in an alloy it also counts how the atoms share the space.", "Our own script averages the atoms' charges, and gives any maximum of the density on a bond between two like atoms of a non-metal or metalloid to those atoms.", "The remaining notes are on the crystal's structure and ground state.", "The gap in r²SCAN+rVV10 is typically 20 to 30% too narrow, by our tests."], "values": {"mean_charges_e": {"Zn": 1.45, "H": 0.4, "C": 0.2, "O": -1.28, "S": 2.02}, "charges_of_unlike_sites_e": {"H1": 0.64, "H2": 0.09, "H3": 0.09, "H4": 0.1, "H5": 0.09, "H6": 0.65, "H7": 0.64, "H8": 0.66, "H9": 0.61, "C1": -0.03, "C2": -0.02, "C3": 0.0, "C4": -0.02, "C5": 1.66, "C6": -0.02, "C7": -0.21, "O1": -1.26, "O2": -1.35, "O3": -1.23, "O4": -1.35, "O5": -1.26, "O6": -1.24}, "mean_basin_volumes_Å3": {"Zn": 8.8, "H": 3.4, "C": 9.3, "O": 16.7, "S": 13.3}}, "structure": {"cell": {"a": 5.356, "b": 6.85, "c": 11.995, "alpha": 90.8, "beta": 95.89, "gamma": 101.68}, "sites": [["Zn", "1a", 0, 0, 0], ["H", "2i", 0.0357, 0.6597, 0.9028], ["H", "2i", 0.0954, 0.0227, 0.676], ["H", "2i", 0.0988, 0.6086, 0.4556], ["H", "2i", 0.1062, 0.7087, 0.2578], ["H", "2i", 0.1036, 0.133, 0.478], ["H", "2i", 0.1682, 0.2636, 0.18], ["H", "2i", 0.3015, 0.3962, 0.8868], ["H", "2i", 0.3098, 0.5836, 0.7393], ["H", "2i", 0.4776, 0.6091, 0.9079], ["C", "2i", 0.2705, 0.1048, 0.6466], ["C", "2i", 0.2751, 0.689, 0.4275], ["C", "2i", 0.2779, 0.7441, 0.3166], ["C", "2i", 0.2745, 0.1629, 0.5368], ["C", "2i", 0.4925, 0.3025, 0.3772], ["C", "2i", 0.4984, 0.7386, 0.5017], ["C", "2i", 0.4958, 0.1514, 0.7191], ["O", "2i", 0.1035, 0.2669, 0.1004], ["O", "2i", 0.2495, 0.8496, 0.0862], ["O", "2i", 0.2882, 0.6069, 0.6561], ["O", "2i", 0.2837, 0.1481, 0.9024], ["O", "2i", 0.2936, 0.2506, 0.314], ["O", "2i", 0.3125, 0.5397, 0.8717], ["S", "2i", 0.4889, 0.0512, 0.8567]], "relaxed_in": "r²SCAN+rVV10", "starting_structure": "a measured one from the Crystallography Open Database"}, "ground_state": {"method": "r²SCAN+rVV10", "program": "our DFT code", "energy_above_hull_meV_per_atom": 162, "magnetic_order": "none"}, "notes_on_the_results": {"notes": ["The remaining notes are on the crystal's structure and ground state.", "Its volume ends 5% smaller than in the measured structure from which it began. The calculation leaves out thermal and zero-point expansion."]}, "run_times": {"this_property": ["Our DFT code, r²SCAN+rVV10 single point with Bader charges (47 atoms, 96 k-points): 37 s on 16 vCPUs (AMD EPYC)."]}}